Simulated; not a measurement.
{"material": "amorphous SiO₂/largely crystalline HfO₂ with an oxide layer of 75% Sr and 25% Pr", "family": "dipole layers between amorphous silica and largely crystalline hafnia", "design": {"dopant": "Sr", "codopant": "Pr", "share": 25}, "added_cations_1e14_per_cm2": {"Pr": 1.81, "Sr": 5.44}, "method": "Learned potentials made this structure. NEP89 quenched the two films, and PET-MAD relaxed them, and then, with every mass set to 25 u, melted the middle of the stack at 5000 K, held it at 3200 K for 4.5 ps, cooled it to 1400 K in 9 ps and then to 100 K, and relaxed it. r²SCAN in our DFT code at 500 eV (PAW, Γ point, dipole correction) then relaxed it for up to 12 steps, towards 0.12 eV/Å. Atoms tagged 0 stayed where the potentials put them, and those tagged 2 moved as one body. The undoped stacks' and crystalline oxides' values were calculated beforehand in our DFT code, with the same PAW files. A threshold shift is the vacuum step of a blank, which is the same stack with a layer of HfO₂, less this stack's. The learned potential is poor for open 4f shells, so it melted La in place of Pr, and only the DFT relaxation tells the two apart. There Pr is trivalent, with its 4f electrons held in the core, so their levels are left out of the gap.", "check_against_measurements": "This method missed its check: for six elements, differences between mean shifts were 0.32 V off, where 0.25 was allowed and predicting no change gives 0.44. That supports a large change's direction, and not its size. The other quantities are unchecked. No measured shift was compared for Pr. Measured with Sr alone, in other stacks: the most negative of five caps of unknown dose (Kirsch et al., Applied Physics Letters, 2008), whose shifts were 0.25 to 0.6 V in size (Sivasubramani et al., VLSI Symposium 2007).", "limits": "There is no silicon channel, gate metal or fixed charge, and the layer was put at the interface by hand. The potentials have no explicit long-range electrostatics. PET-MAD's energies favour large dipoles more than r²SCAN's do, so it probably exaggerates differences between layers. The slab's free faces can set its gap. The melt's height is fixed by an assumed volume for each oxide, which the added thickness mostly repeats.", "note": "This is one small glass. Its step scatters from glass to glass by 0.6 to 1.2 V, depending on the layer, so only the mean of many is a prediction. A state's shares are as our DFT code divides it among the atoms, and another division would give other shares.", "caution": "Some of these results are doubtful; see the notes after them.", "zero_of_the_shifts": "The blank only adds HfO₂ to HfO₂, which should shift nothing, yet its vacuum step lies 0.26 ± 0.05 V from that of the stack with no layer, for an unknown cause. So the zero of these shifts is unsure by about that much, and those from the blank were mostly more negative than the measured ones.", "threshold_shift_of_all_cells_V": {"mean": -0.888, "standard_error": 0.077, "cells": 127, "mean_from_the_stack_with_no_layer": -0.621}, "r2SCAN": {"vacuum_step_hafnia_less_silica_eV": -0.731, "slab_gap_eV": 4.368, "highest_filled_state_shares": {"Si": 0.0, "O": 0.95, "Hf": 0.04, "Sr": 0.0, "Pr": 0.0}, "lowest_empty_state_shares": {"Si": 0.0, "O": 0.41, "Hf": 0.54, "Sr": 0.03, "Pr": 0.02}, "threshold_shift_V": -1.064, "largest_force_left_eV_per_angstrom": 0.091, "dopants": {"Pr": {"effective_coordination_number": 6.29, "oxygen_bond_angstrom": 2.47, "share_of_its_oxygens_on_Si": 0.27, "share_of_its_oxygens_on_Hf": 0.73}, "Sr": {"effective_coordination_number": 5.55, "oxygen_bond_angstrom": 2.572, "share_of_its_oxygens_on_Si": 0.45, "share_of_its_oxygens_on_Hf": 0.55}}, "Si_O_Si_bridges": 44, "oxygens_on_one_Si": 8, "O_O_bonds": 0}, "structure_from_the_learned_potentials": {"cell_angstrom": [10.5, 10.5, 29.0], "elements": "Si O O Si O O Si O O O O O O O O O O O Si Si O Si O O O O Si Si O O Si O O Si Si O Si O Si Si O O O O Si Si O O O O O O O Si Si O O O Si Si Si O O Si O O O Si O O O Si O O O O Hf O O O O Hf O O O O Hf O O O O O O Hf O Hf O O Hf O O O O Hf Hf Hf Hf Hf O Hf Hf Hf Hf O Hf Hf Hf O Hf O O O O Hf O Hf O O O O O O O O O O Hf O O Hf O Hf O O O O Sr O Sr O O Pr O Sr Sr O Pr O Sr Sr O", "tags": "00100110100011011001000010011011101100100111100001101101110010010111010111121121111211222212122221221222112121112122112211122111221212221122211211111111111111111", "positions_angstrom": [[9.808, 4.388, 5.958], [6.827, 3.411, 7.752], [9.513, 6.699, 12.072], [0.954, 9.727, 6.405], [6.502, 7.398, 5.409], [4.958, 6.775, 9.814], [3.015, 4.503, 9.152], [2.878, 5.903, 8.314], [8.68, 7.522, 9.75], [0.759, 0.532, 5.419], [5.803, 4.938, 5.961], [9.678, 7.114, 7.413], [5.451, 5.721, 12.368], [3.894, 0.315, 11.575], [9.866, 4.404, 7.572], [2.997, 8.349, 9.148], [10.14, 1.5, 12.319], [4.779, 7.23, 7.246], [6.358, 0.833, 6.393], [6.611, 10.273, 12.982], [8.28, 4.0, 5.563], [10.03, 7.358, 5.85], [0.396, 3.266, 5.465], [7.738, 0.859, 7.292], [6.074, 4.41, 10.196], [0.888, 8.255, 5.724], [6.811, 3.658, 6.155], [9.962, 6.823, 10.532], [1.586, 10.214, 10.563], [4.859, 0.7, 7.109], [0.059, 4.107, 9.004], [5.312, 9.224, 13.02], [7.9, 2.421, 11.349], [3.263, 0.778, 7.544], [5.808, 3.343, 9.013], [3.471, 4.876, 10.681], [3.914, 7.117, 8.589], [10.159, 9.804, 7.427], [7.379, 1.225, 10.38], [6.037, 6.415, 6.604], [4.265, 3.652, 8.57], [9.826, 4.073, 12.291], [6.127, 1.818, 9.565], [1.625, 3.763, 8.877], [3.73, 9.611, 12.653], [0.844, 1.93, 6.27], [7.196, 6.24, 7.763], [6.655, 10.052, 5.412], [10.175, 5.834, 5.283], [2.19, 2.314, 11.298], [10.427, 5.492, 9.836], [2.39, 1.992, 6.833], [0.678, 7.904, 10.512], [2.703, 0.997, 10.658], [7.415, 8.677, 5.806], [7.888, 9.441, 13.562], [9.899, 2.969, 9.922], [3.247, 1.008, 9.123], [9.21, 0.554, 7.939], [8.287, 7.394, 8.181], [9.517, 2.708, 11.492], [6.299, 2.237, 5.548], [8.869, 8.301, 5.162], [2.124, 8.667, 10.472], [10.222, 1.77, 7.47], [2.53, 5.158, 17.354], [6.99, 0.011, 11.384], [5.011, 5.5, 10.872], [7.6, 8.695, 7.449], [8.698, 0.533, 9.538], [2.43, 9.941, 7.073], [9.597, 5.428, 13.206], [8.208, 10.165, 18.144], [5.53, 7.024, 18.337], [6.202, 5.137, 20.241], [6.269, 8.998, 23.827], [6.644, 3.038, 17.612], [0.811, 0.017, 18.168], [2.771, 9.0, 23.829], [4.859, 4.091, 17.799], [9.82, 0.277, 20.194], [10.031, 8.988, 18.279], [8.184, 5.366, 13.926], [4.515, 6.595, 21.824], [2.979, 8.382, 11.829], [5.57, 5.552, 15.455], [4.514, 2.597, 23.401], [9.767, 6.559, 23.786], [1.017, 9.319, 22.015], [2.767, 3.745, 23.838], [9.755, 5.278, 20.118], [6.265, 1.304, 23.771], [3.178, 2.543, 19.737], [2.768, 10.434, 22.295], [1.01, 1.349, 21.816], [6.269, 10.435, 22.298], [4.513, 1.344, 21.815], [0.742, 3.129, 18.648], [9.768, 10.439, 22.301], [9.769, 9.002, 23.833], [7.799, 4.761, 17.904], [4.518, 9.317, 22.01], [8.018, 1.348, 21.819], [4.519, 7.851, 23.405], [1.266, 1.299, 19.564], [7.981, 0.974, 19.715], [1.015, 2.597, 23.406], [9.669, 3.535, 17.172], [6.262, 3.746, 23.828], [0.994, 5.46, 19.01], [7.931, 5.896, 19.493], [4.444, 6.09, 16.883], [8.02, 7.851, 23.406], [4.534, 9.526, 18.382], [6.266, 5.185, 22.304], [2.766, 5.186, 22.311], [4.47, 4.046, 19.784], [6.408, 9.043, 16.282], [1.018, 7.853, 23.41], [9.765, 1.306, 23.776], [7.981, 2.769, 16.055], [2.796, 0.013, 20.177], [3.199, 1.318, 17.554], [9.767, 5.189, 22.312], [8.021, 6.597, 21.823], [2.499, 3.108, 16.806], [3.368, 3.133, 15.136], [6.294, 10.329, 20.06], [8.018, 4.071, 22.018], [8.021, 9.32, 22.013], [2.853, 5.318, 20.099], [2.768, 6.558, 23.782], [5.948, 2.454, 19.571], [2.763, 1.304, 23.766], [1.016, 4.072, 22.023], [6.27, 6.555, 23.776], [6.464, 8.836, 18.248], [8.213, 7.763, 18.917], [4.513, 4.068, 22.013], [8.015, 2.599, 23.405], [9.765, 3.748, 23.838], [4.491, 0.926, 19.198], [8.51, 2.438, 18.565], [1.013, 6.6, 21.828], [0.649, 2.877, 15.979], [0.438, 5.549, 14.056], [1.548, 3.125, 13.46], [2.972, 9.961, 14.004], [6.592, 7.173, 14.02], [5.955, 1.149, 17.315], [3.462, 7.7, 16.246], [4.074, 10.032, 16.046], [9.872, 8.779, 16.405], [9.698, 9.799, 11.765], [1.067, 6.976, 15.861], [6.387, 1.027, 13.955], [8.009, 0.211, 15.763], [0.949, 7.466, 18.754], [6.264, 3.755, 13.915], [3.292, 7.981, 19.818], [10.345, 5.366, 17.363]]}, "structure_after_r2SCAN": {"cell_angstrom": [10.5, 10.5, 29.0], "elements": "Si O O Si O O Si O O O O O O O O O O O Si Si O Si O O O O Si Si O O Si O O Si Si O Si O Si Si O O O O Si Si O O O O O O O Si Si O O O Si Si Si O O Si O O O Si O O O Si O O O O Hf O O O O Hf O O O O Hf O O O O O O Hf O Hf O O Hf O O O O Hf Hf Hf Hf Hf O Hf Hf Hf Hf O Hf Hf Hf O Hf O O O O Hf O Hf O O O O O O O O O O Hf O O Hf O Hf O O O O Sr O Sr O O Pr O Sr Sr O Pr O Sr Sr O", "tags": "00100110100011011001000010011011101100100111100001101101110010010111010111121121111211222212122221221222112121112122112211122111221212221122211211111111111111111", "positions_angstrom": [[9.808, 4.388, 5.958], [6.827, 3.411, 7.752], [9.518, 6.711, 12.044], [0.954, 9.727, 6.405], [6.502, 7.398, 5.409], [4.964, 6.79, 9.803], [3.018, 4.504, 9.158], [2.878, 5.903, 8.314], [8.675, 7.534, 9.744], [0.759, 0.532, 5.419], [5.803, 4.938, 5.961], [9.678, 7.114, 7.413], [5.487, 5.747, 12.341], [3.982, 0.206, 11.504], [9.866, 4.404, 7.572], [2.992, 8.354, 9.101], [10.216, 1.512, 12.258], [4.779, 7.23, 7.246], [6.358, 0.833, 6.393], [6.628, 10.191, 12.906], [8.28, 4.0, 5.563], [10.03, 7.358, 5.85], [0.396, 3.266, 5.465], [7.738, 0.859, 7.292], [6.082, 4.422, 10.186], [0.888, 8.255, 5.724], [6.811, 3.658, 6.155], [9.964, 6.834, 10.509], [1.636, 10.203, 10.567], [4.859, 0.7, 7.109], [0.062, 4.118, 8.998], [5.364, 9.103, 12.953], [7.92, 2.388, 11.366], [3.263, 0.778, 7.544], [5.809, 3.348, 9.014], [3.483, 4.896, 10.68], [3.914, 7.117, 8.589], [10.159, 9.804, 7.427], [7.384, 1.217, 10.37], [6.037, 6.415, 6.604], [4.265, 3.652, 8.57], [9.88, 4.083, 12.205], [6.134, 1.833, 9.572], [1.626, 3.763, 8.888], [3.783, 9.5, 12.58], [0.844, 1.93, 6.27], [7.196, 6.24, 7.763], [6.655, 10.052, 5.412], [10.175, 5.834, 5.283], [2.347, 2.298, 11.268], [10.442, 5.511, 9.809], [2.39, 1.992, 6.833], [0.674, 7.924, 10.47], [2.789, 0.95, 10.652], [7.415, 8.677, 5.806], [7.975, 9.442, 13.432], [9.876, 2.972, 9.884], [3.288, 0.987, 9.111], [9.21, 0.554, 7.939], [8.287, 7.394, 8.181], [9.54, 2.704, 11.463], [6.299, 2.237, 5.548], [8.869, 8.301, 5.162], [2.136, 8.648, 10.437], [10.222, 1.77, 7.47], [2.695, 5.145, 17.076], [6.962, -0.019, 11.316], [5.026, 5.522, 10.86], [7.6, 8.695, 7.449], [8.706, 0.534, 9.531], [2.43, 9.941, 7.073], [9.665, 5.42, 13.144], [8.373, 10.104, 17.896], [5.707, 6.959, 18.141], [6.384, 5.04, 19.944], [6.439, 8.922, 23.525], [6.846, 2.997, 17.318], [0.966, 0.03, 17.878], [2.941, 8.924, 23.527], [4.983, 3.982, 17.517], [9.979, 0.218, 19.9], [10.205, 8.982, 18.01], [8.277, 5.305, 13.887], [4.685, 6.519, 21.522], [3.013, 8.289, 11.755], [5.727, 5.456, 15.293], [4.684, 2.521, 23.099], [9.937, 6.483, 23.484], [1.187, 9.244, 21.714], [2.937, 3.67, 23.536], [9.916, 5.218, 19.822], [6.435, 1.228, 23.47], [3.337, 2.464, 19.434], [2.938, 10.359, 21.993], [1.18, 1.273, 21.514], [6.439, 10.359, 21.997], [4.683, 1.268, 21.513], [0.928, 3.108, 18.387], [9.939, 10.363, 22.0], [9.939, 8.926, 23.531], [7.978, 4.706, 17.612], [4.688, 9.242, 21.708], [8.188, 1.272, 21.517], [4.689, 7.775, 23.103], [1.419, 1.267, 19.305], [8.134, 0.943, 19.427], [1.185, 2.521, 23.104], [9.891, 3.479, 16.886], [6.432, 3.67, 23.526], [1.16, 5.412, 18.724], [8.098, 5.841, 19.202], [4.6, 6.055, 16.682], [8.19, 7.775, 23.104], [4.721, 9.468, 18.106], [6.436, 5.11, 22.002], [2.936, 5.11, 22.009], [4.649, 3.962, 19.51], [6.593, 8.934, 16.05], [1.188, 7.777, 23.108], [9.935, 1.231, 23.474], [8.204, 2.674, 15.777], [2.95, -0.054, 19.873], [3.496, 1.267, 17.22], [9.937, 5.113, 22.01], [8.191, 6.521, 21.521], [2.783, 3.082, 16.55], [3.624, 3.165, 14.867], [6.462, 10.266, 19.779], [8.188, 3.995, 21.716], [8.192, 9.244, 21.711], [3.03, 5.238, 19.794], [2.938, 6.482, 23.48], [6.131, 2.381, 19.273], [2.933, 1.228, 23.464], [1.187, 3.997, 21.722], [6.441, 6.48, 23.474], [6.651, 8.762, 18.012], [8.408, 7.703, 18.636], [4.683, 3.992, 21.711], [8.186, 2.524, 23.103], [9.935, 3.672, 23.536], [4.656, 0.845, 18.934], [8.703, 2.387, 18.276], [1.183, 6.524, 21.526], [0.917, 2.85, 15.734], [0.55, 5.571, 13.908], [1.672, 3.252, 13.327], [3.002, 9.876, 13.901], [6.764, 7.141, 13.988], [6.235, 1.078, 17.02], [3.708, 7.68, 16.011], [4.385, 10.024, 15.782], [10.025, 8.827, 16.132], [9.766, 9.809, 11.728], [1.29, 7.021, 15.655], [6.314, 0.888, 13.926], [8.147, 0.195, 15.59], [1.112, 7.434, 18.438], [6.237, 3.704, 13.729], [3.467, 7.92, 19.52], [10.527, 5.317, 17.078]]}, "notes_on_the_results": {"known_limit": "Where our DFT code holds a lanthanide's 4f shell in the core, it uses pslibrary's PAW files with an added f projector. That projector was set by agreement with VASP, so a repeat in VASP isn't wholly independent. "}, "run_times": ["melt and quench of 2 cells with the learned potential PET-MAD, 64 runs (161 atoms): 2,069 to 5,123 s each on 4 vCPUs (AMD EPYC, Intel Xeon).", "r²SCAN relaxation in our DFT code, 127 runs (161 atoms): 134 to 1,292 s each on 16 vCPUs (AMD EPYC, Intel Xeon).", "HSE06 single point in our DFT code, 4 runs (161 atoms): 418 to 782 s each on 16 vCPUs (AMD EPYC, Intel Xeon)."]}